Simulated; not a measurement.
{"formula": "Ba3Cr(BO3)3", "space_group": "R-3", "property": "band gap", "method": {"name": "HSE06, without phonons or spin–orbit coupling", "program": "dft", "known_error": "In our tests on 44 magnetic insulators of 3d metals, HSE06 missed the measured gap, mostly an edge of absorption, by 0.7 eV on average, and was usually too wide."}, "notes": ["Excitations within a partly filled d shell can absorb light far below this gap.", "The remaining notes are on the crystal's structure and ground state.", "r²SCAN+U can choose the wrong magnetic order, or give one to a crystal that really has none."], "caution": "The crystal's structure or ground state is in some doubt; see the notes after the results.", "values": {"band_gap_eV": 4.73, "gap_type": "direct", "valence_top_at": "Γ", "conduction_bottom_at": "Γ", "least_direct_gap_eV": 4.73, "sizes_of_the_largest_moments_within_atomic_spheres_μB": {"Cr": 2.54}}, "structure": {"cell": {"a": 12.611, "c": 9.172}, "sites": [["Ba", "18f", 0.0382, 0.4714, 0.3024], ["Cr", "3a", 0, 0, 0], ["Cr", "3b", 0, 0, 0.5], ["B", "18f", 0.0521, 0.1764, 0.233], ["O", "18f", 0.0141, 0.2564, 0.19], ["O", "18f", 0.0266, 0.8876, 0.137], ["O", "18f", 0.0457, 0.1491, 0.3807]], "relaxed_in": "r²SCAN+U (U = 1 eV on Cr)", "starting_structure": "a guess, made by putting other elements into another crystal's structure, and relaxing or resizing it with learned potentials"}, "ground_state": {"method": "r²SCAN+U", "program": "dft", "energy_above_hull_meV_per_atom": 0, "band_gap_eV": 3.25, "magnetic_order": "ferromagnetic", "kind_of_order_is_decided_in_this_method": false}, "notes_on_the_results": {"notes": ["Both edges belong to the majority spin.", "The remaining notes are on the crystal's structure and ground state.", "The magnetic order is undecided, since the lowest states are too close to rank with confidence."]}, "run_times": {"this_property": ["HSE06 single point with band energies (32 atoms, 3×3×3 k-mesh, bands at 3 k-points, spin-polarised): 67 s on 16 vCPUs (AMD EPYC)."]}}